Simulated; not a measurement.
{"formula": "InI", "space_group": "Cmcm", "property": "relaxed structure and ground state", "method": {"name": "revPBE", "program": "dft", "in_general": "The crystal is relaxed with density functional theory in a plane-wave PAW code, using revPBE, a GGA functional, with spin. DFT starts from a learned potential's guess (PET-MAD or PET-OMat) where that lies near the starting structure, and from the starting structure too where the guess goes far. A few collinear magnetic orders are tried wherever a moment survives, and the relaxation keeps the starting symmetry unless such an order lowers it. All this is at 0 K, for perfectly ordered crystals, without zero-point energy, spin–orbit coupling, a Hubbard U or long-range dispersion forces.", "caveats": ["Spin–orbit coupling, which is left out, may narrow this gap. In our tests on 207 iodides, pooled over methods from PBE and r²SCAN to hybrids and G₀W₀, it took 0.2 eV off the gap in the median, and up to 0.5."]}, "values": {"volume_Å3_per_atom": 62.98, "density_g_per_cm3": 3.19, "formation_energy_eV_per_atom": -0.503, "band_gap_eV": 2.32, "least_direct_gap_eV": 2.32, "magnetic_order": "none"}, "structure": {"cell": {"a": 5.086, "b": 19.434, "c": 5.098}, "sites": [["In", "4c", 0, 0.1627, 0.25], ["I", "4c", 0, 0.3311, 0.25]], "relaxed_in": "revPBE", "starting_structure": "a measured one from the Crystallography Open Database", "before_relaxation": {"space_group": "Cmcm", "cell": {"a": 4.763, "b": 12.781, "c": 4.909}, "sites": [["In", "4c", 0, 0.1014, 0.25], ["I", "4c", 0, 0.3557, 0.25]]}}, "measured": ["The calculation began from the structure of COD 1541230 (Meyer and Staffel, Zeitschrift für anorganische und allgemeine Chemie 574, 114, 1989)."], "notes_on_the_results": {"notes": ["Relaxed InI: space group Cmcm, 4 atoms in the primitive cell, 62.98 Å³ per atom, 3.19 g/cm³", "Neighbours: In has 5 I (1 at 3.27 and 4 at 3.60 Å) [InI₅ square pyramid]. I has 5 In (1 at 3.27 and 4 at 3.60 Å).", "The strongest bonds, judged by their lengths, form layers, and the shortest contact between those is In–In at 6.82 Å.", "DFT ends in this structure from a learned potential's guess, which lay near the starting structure.", "Formation energy: −0.503 eV per atom, from tetragonal In (space group I4/mmm) and solid I₂ (space group Cmce).", "Magnetism: no moments survive from a start with parallel spins.", "Band gap (revPBE): 2.32 eV, direct, at a point near k = (0, 0.95, 0.46). The conduction bands are as low at a point near k = (0.47, 0, 0), to within 0.01 eV. Spin–orbit coupling, which is left out, may narrow this gap. In our tests on 207 iodides, pooled over methods from PBE and r²SCAN to hybrids and G₀W₀, it took 0.2 eV off the gap in the median, and up to 0.5. Here k is in the reciprocal axes of the conventional cell."]}, "run_times": {"this_calculation": ["revPBE single point (4 atoms, 75 k-points, spin-polarised): 16 s on 4 vCPUs (Intel Xeon).", "revPBE relaxation, unconverged (4 atoms, 75 k-points, 30 steps): 2.5 min on 4 vCPUs (Intel Xeon).", "revPBE relaxation, 2 runs (4 atoms): 11 s (48 k-points, 2 steps) and 82 s (160 k-points, 6 steps) on 4 vCPUs (Intel Xeon).", "revPBE single point with band energies, 4 runs (4 atoms, 48 k-points): from 4 s (bands at 7 k-points) to 18 s (bands at 72 k-points) on 4 vCPUs (Intel Xeon), summing to 40 s.", "Together these used 20 vCPU-minutes."]}}